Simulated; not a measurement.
{"formula": "CaFe4Sb12", "space_group": "Im-3", "property": "sound speeds, the Debye temperature, and rough estimates of the thermal conductivity", "method": {"name": "Christoffel's equation for sound, starting from the crystal as relaxed in revPBE+D3", "program": "dft", "run_in": "revPBE+D3", "by_quantity": ["Debye temperature, longitudinal speed of sound, transverse speed of sound: revPBE+D3, from the elastic constants"], "in_general": "The elastic constants, from strained cells in the ground state's own method, give the speeds and the Debye temperature. Cahill's model gives the conductivity of a glass, and Slack's formula a rough one for the crystal, with no scattering calculated and the anharmonicity guessed from Poisson's ratio. In our test on 51 measured crystals, with r²SCAN's elastic constants, Slack's was typically off by a factor of 2.6, either way. The ground state's own program gives the stresses. Our own scripts fit the elastic constants to them, and apply the published formulas."}, "values": {"longitudinal_sound_speed_of_a_polycrystal_in_km/s": 4.65, "shear_sound_speed_of_a_polycrystal_in_km/s": 2.63, "Debye_mean_of_the_sound_speeds_in_km/s": 2.89, "highest_sound_speed_in_any_direction_in_km/s": 5.17, "lowest_sound_speed_in_any_direction_in_km/s": 2.26, "acoustic_impedance_of_a_polycrystal_in_MRayl": 36.3, "Debye_temperature_from_the_elastic_constants_in_K": 309, "least_lattice_thermal_conductivity_at_300_K_by_Cahill's_model_in_W/(m_K)": 0.66, "lattice_thermal_conductivity_at_300_K_by_Slack's_formula_in_W/(m_K)": null}, "structure": {"cell": {"a": 9.024}, "sites": [["Ca", "2a", 0, 0, 0], ["Fe", "8c", 0.25, 0.25, 0.25], ["Sb", "24g", 0, 0.1613, 0.3354]], "relaxed_in": "revPBE+D3", "starting_structure": "a calculated one from the Materials Project"}, "notes_on_the_results": {"notes": ["Sound, from the elastic constants by the DFT code's revPBE+D3: in a polycrystal 4.65 km/s lengthwise and 2.63 in shear, from a bulk modulus of 96.6 GPa, a shear modulus of 54.1 GPa and a density of 7.79 g/cm³. Its acoustic impedance is 36.3 MRayl.", "The three waves' speeds in km/s are 5.17, 2.26 and 2.26 along a. Over all directions they range from 2.26 to 5.17.", "Debye temperature: 309 K, from a mean speed of 2.89 km/s, which is over the single crystal's directions and weights the slowest waves most.", "Cahill's model gives 0.66 W/(m K) at 300 K for the conductivity that its lattice would have as a glass, which is roughly the least that it could have.", "In revPBE+D3 it is a metal, whose electrons carry and scatter heat, so Slack's estimate is left out."]}, "run_times": {"this_calculation": ["revPBE+D3 relaxation in a fixed cell for the elastic constants, 3 runs (17 atoms, 9×9×9 k-mesh, spin-polarised): from 47 s (3 steps) to 9.6 min (5 steps) on 16 vCPUs (AMD EPYC), summing to 17 min."]}}